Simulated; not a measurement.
{"formula": "Hf3Re2Tl", "space_group": "P4/mmm", "property": "plasma frequency and Fermi velocity", "method": {"name": "r²SCAN", "program": "The DFT code and BoltzTraP2 26.3.1", "known_error": "In our tests on 28 metals, its plasma frequencies missed the measured ones by 13% in the median and were mostly too high, most of all in the magnets Fe and FeSn, at 1.7 and 2.6 times the measured."}, "notes": ["BoltzTraP2 interpolated the bands from 424 irreducible k-points. The sums over the Fermi surface are at 300 K, without spin–orbit coupling. The plasma frequency is Drude's, unscreened. All electrons are taken to have one mean free path λ, which isn't calculated. Correlations that make electrons heavier are left out."], "values": {"plasma_frequency_eV": 3.3, "rms_fermi_velocity_1e5_m_per_s": 4.33, "resistivity_times_mean_free_path_1e-16_ohm_m2": 21.9, "lowest_plasma_frequency_eV": 2.2, "highest_plasma_frequency_eV": 3.73, "resistivity_times_mean_free_path_along_best_axis_1e-16_ohm_m2": 17.1, "resistivity_times_mean_free_path_along_worst_axis_1e-16_ohm_m2": 50.1}, "structure": {"cell": {"a": 3.351, "c": 10.196}, "sites": [["Hf", "1a", 0, 0, 0], ["Hf", "2g", 0, 0, 0.3054], ["Re", "2h", 0.5, 0.5, 0.1637], ["Tl", "1d", 0.5, 0.5, 0.5]], "relaxed_in": "r²SCAN", "starting_structure": "a calculated one from the Alexandria database"}, "ground_state": {"method": "r²SCAN", "program": "dft", "energy_above_hull_meV_per_atom": 0, "magnetic_order": "none"}, "notes_on_the_results": {"notes": ["The plasma frequency is 3.73 eV in the ab plane and 2.20 along c, with a root mean square of 3.30. On their own k-mesh, these sums have 0.42 states per eV and atom at the Fermi level.", "The resistivity times λ is 17.1 × 10⁻¹⁶ Ω m² in the ab plane and 50.1 along c, with a harmonic mean of 21.9."]}, "run_times": {"this_property": ["r²SCAN single point with band energies, 2 runs (6 atoms, 392 k-points): 8 s (bands at 72 k-points) and 12 s (bands at 180 k-points) on 4 vCPUs (AMD EPYC).", "r²SCAN single point with band energies, 3 runs (6 atoms, 392 k-points): from 8 s (bands at 424 k-points) to 17 s (bands at 320 k-points) on 16 vCPUs, summing to 34 s.", "BoltzTraP2, band interpolation and Boltzmann transport, 3 runs (6 atoms): from 4 s (5 bands, 424 irreducible k-points) to 6 s (5 bands, 72 irreducible k-points) on 4 vCPUs (Intel Xeon), summing to 15 s.", "Together these used 11 vCPU-minutes."]}}